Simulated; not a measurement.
{"formula": "CrNi12Zn3", "space_group": "P4/mmm", "property": "magnetic ground state among collinear orders", "method": {"name": "r²SCAN", "program": "dft", "known_error": "On metals of V to Ni other than oxides and halides in our tests, it told rightly whether a magnet has a net moment or is an antiferromagnet in 82 of 96, made strong magnets' net moments 14% too large on average, and gave moments to 13 of 22 that have no magnetic order. Its competing phases and elements may have used any of our builds. Put on one zero, their energies agreed within 0.13 meV per atom in nine of ten, but about one magnetic run in fifty ended in another state."}, "notes": ["The moments are spins alone, and a site's is that within a sphere whose radius is about 0.4 of its atom's shortest bond.", "A label such as Ni1 counts that element's sites, in the structure's order.", "Moments that are too large can reverse the polarisation's sign, as they do in iron.", "r²SCAN puts the magnetic metals Cr, Fe and Co too low in energy beside many of their compounds, so one that has been made can seem unstable, most of all where that element is among its competing phases.", "In our tests r²SCAN made most magnetic metals' net moments too large, a few by over half. A weak moment can be several times too large, and even a large one may not be real."], "caution": "Some of these results are doubtful; see the notes after them.", "structure": {"cell": {"a": 3.524, "c": 14.147}, "sites": [["Cr", "1a", 0, 0, 0], ["Ni", "1c", 0.5, 0.5, 0], ["Ni", "1d", 0.5, 0.5, 0.5], ["Ni", "2h", 0.5, 0.5, 0.2491], ["Ni", "4i", 0, 0.5, 0.1234], ["Ni", "4i", 0, 0.5, 0.3744], ["Zn", "1b", 0, 0, 0.5], ["Zn", "2g", 0, 0, 0.2503]], "relaxed_in": "r²SCAN", "starting_structure": "a calculated one from the Alexandria database"}, "values": {"magnetic_order": "ferrimagnetic", "kind_of_order_is_decided_in_this_method": true, "net_moment_μB_per_formula_unit": 2.52, "magnetisation_T": 0.17, "site_moments_μB": {"Cr": -2.33, "Ni1": 0.22, "Ni2": 0.51, "Ni3": 0.52, "Ni4": 0.39, "Ni5": 0.55}, "spin_polarisation_at_fermi_level_percent": -72, "list_of_orders": [{"order": "parallel spins on Cr with Ni2, Ni3, Ni4 and Ni5 opposed", "energy_meV_per_magnetic_atom": -4.5}, {"order": "parallel spins", "energy_meV_per_magnetic_atom": 0}, {"order": "spins opposed in all of the Cr–Cr pairs at 3.53 Å, none at 4.99 Å and none at 14.10 Å", "energy_meV_per_magnetic_atom": 0.1}, {"order": "spins opposed in all of the Cr–Cr pairs at 3.53 Å, none at 4.99 Å and all at 14.10 Å", "energy_meV_per_magnetic_atom": 0.6}]}, "ground_state": {"method": "r²SCAN", "program": "dft", "energy_above_hull_meV_per_atom": 11}, "notes_on_the_results": {"notes": ["By their coarse meshes of k-points, the list's energies can be several meV off.", "The polarisation is averaged over about 0.1 eV, and is negative since it favours the minority spin.", "Spins are parallel out to 3.55 Å, and opposed in all of the Cr–Ni3 pairs at 4.32 Å and in none of the Ni3–Ni5 pairs at 4.32 Å. That leaves out the Ni atoms with smaller moments.", "This is the lowest state found from 13 collinear starts. The list's distances and energies, per magnetic atom, are from rougher runs with fewer k-points, on the structure relaxed from parallel spins. With the two compared states relaxed and with the full k-points, the best other state whose large spins aren't parallel lies 7.1 meV per magnetic atom higher. The list leaves out further states, from +0.9 up. The atoms that count as magnetic here are all of the Cr and 7/12 of the Ni."]}}